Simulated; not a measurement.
{"formula": "Sc4CoIn3", "space_group": "P4/mmm", "property": "optical response and colour of a metal", "method": {"name": "r²SCAN", "program": "dft", "known_error": "In our tests on 21 metals, its reflectance near 633 nm missed the measured one by 4 percentage points in the median, but by 19 to 28 in copper, TiN and AuAl₂, and in an earlier test by 38 in VN."}, "notes": ["The spectrum is that of independent particles, without local fields or spin–orbit coupling. The free electrons' damping isn't calculated, but taken as 0.1 eV. The transitions between bands are smeared by 0.1 eV, and their lifetimes, which would smooth peaks and dips, are left out.", "A reflectance is a flat surface's at normal incidence, and the colour is that of its mirror reflection in daylight. They and ε are means over polarisations. The film is free-standing and has that mean ε, and the sunlight is AM1.5G. The sphere is far smaller than the wavelength, and a value for a range is a mean over photon energy. The dip is the lowest clear local minimum from 390 to 750 nm, and its place is only rough.", "These are the figures of the magnetic order that is given, and can change much with that order. The plasma energy and colour can be far off if the moments are false.", "The lowest plasmon is taken as the first energy at which ε₁ rises through zero with an ε₂ under 2, or under 5 if that zero is sharp. The strongest peak of energy loss can lie far higher. Over 8 eV ε₁ often grazes zero, so the plasmon can be many eV wide, and another zero could have counted. Its energy hasn't been tested against measurement.", "The remaining notes are on the crystal's structure and ground state.", "r²SCAN puts the magnetic metals Cr, Fe and Co too low in energy beside many of their compounds, so one that has been made can seem unstable, most of all where that element is among its competing phases.", "r²SCAN can give a metal moments that are too large, or that the real one lacks, and can choose the wrong order."], "values": {"unscreened_plasma_energy_of_free_electrons_eV": 3.76, "least_unscreened_plasma_energy_over_polarisations_eV": 2.47, "polarisation_of_plasmon_and_onset": "across c", "lowest_plasmon_eV": 13.06, "interband_onset_eV": null, "reflectance_percent": {"450 nm": 51, "550 nm": 49, "633 nm": 47, "650 nm": 48}, "permittivity_at_633_nm": {"ε1": 4.8, "ε2": 17}, "dip_in_reflectance": {"wavelength_nm": 620, "reflectance_percent": 47}, "interband_ε2": {"0.5 eV": 39, "0.75 eV": 32, "1 eV": 24, "1.25 eV": 17, "1.5 eV": 19, "2 eV": 17, "3 eV": 15, "5 eV": 9.4}, "colour_CIELAB": {"L*": 75, "a*": -1, "b*": -2, "C*": 2}, "sunlight_absorbed_by_an_opaque_piece_percent": 47, "daylight_through_a_10_nm_film_percent": 24, "width_of_hyperbolic_range_eV": 0.0, "absorption_of_a_small_sphere_in_water_um2_per_um3": {"400 to 700 nm": 14, "700 to 1350 nm": 6.5}, "mean_interband_ε2_from_800_to_2500_nm": 25}, "structure": {"cell": {"a": 3.265, "c": 15.555}, "sites": [["Sc", "2g", 0, 0, 0.0964], ["Sc", "2g", 0, 0, 0.3647], ["Co", "1c", 0.5, 0.5, 0], ["In", "1d", 0.5, 0.5, 0.5], ["In", "2h", 0.5, 0.5, 0.231]], "relaxed_in": "r²SCAN", "starting_structure": "a calculated one from the Alexandria database"}, "ground_state": {"method": "r²SCAN", "program": "dft", "energy_above_hull_meV_per_atom": 1, "magnetic_order": "ferrimagnetic"}, "notes_on_the_results": {"notes": ["The free electrons' plasma energy is 3.76 eV (4.3 across c and 2.5 along c). The plasmon is given for light polarised across c, where the crystal conducts best. That polarisation's ε₁ first rises through zero at 1.15 eV, but with an ε₂ of 16 that is too damped to count as a plasmon. The lowest zero that is sharp, or has little loss, is the plasmon at 13.06 eV.", "Up to 8 eV, the mean ε₂ of the transitions between bands has a local peak of 38 at 0.6 eV. For light polarised across c, the ε₂ of the transitions between bands is already over 1 at 0.3 eV, the lowest energy that is looked at, so no onset is given. A clear window, in which it stays under 1 just above the plasmon, is looked for only where the plasmon lies under 5 eV.", "At 633 nm, depending on the polarisation, it reflects 46% across c and 49% along c, a contrast of 3 points.", "The absorption of a small sphere of it in water has no strong, clear peak between 0.5 and 5 eV, but rises to 56 μm² per μm³ by 5 eV. The sphere's plasmon needs ε₁ near −3.5 and a small ε₂.", "From 0.31 eV to 0.92 eV, ε₁ is negative for one polarisation and positive for another, and that is the widest of several such stretches. But to count as hyperbolic it has to be larger in size than ε₂ in both, and no such range is 0.05 eV wide. Within that stretch it comes nearest at 0.43 eV, where ε is −56 + 50i across c and 16 + 60i along c."]}, "run_times": {"this_property": ["r²SCAN single point with independent-particle optics (8 atoms, 512 k-points, 128-point k-mesh for the optics, 126 bands, k·p interpolation between the k-points, spin-polarised): 2.1 min on 4 vCPUs (AMD EPYC)."]}}